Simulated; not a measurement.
{"formula": "Sc2V2Ge2C", "space_group": "I4/mmm", "property": "altermagnetism and spin splitting", "method": {"name": "r²SCAN", "program": "dft", "known_error": "Its classing of a given order agreed with a second analysis for all 137 antiferromagnets in our tests, so it is as sure as the calculated order and structure."}, "notes": ["In the calculated order, spins are opposed in half of the V–V pairs at 2.82 Å and in half at 3.99 Å. The real crystal's pattern can be another.", "The remaining notes are on the crystal's structure and ground state.", "r²SCAN can give a metal moments that are too large, or that the real one lacks, and can choose the wrong order."], "caution": "The crystal's structure or ground state is in some doubt; see the notes after the results.", "values": {"is_altermagnet": false, "largest_spin_moment_within_a_sphere_μB": 0.83, "best_other_order_less_best_altermagnet_meV_per_magnetic_atom": -65}, "structure": {"cell": {"a": 3.986, "c": 13.919}, "sites": [["Sc", "4e", 0, 0, 0.163], ["V", "4c", 0, 0.5, 0], ["Ge", "4e", 0, 0, 0.3687], ["C", "2a", 0, 0, 0]], "relaxed_in": "r²SCAN", "starting_structure": "a calculated one from the Alexandria database"}, "ground_state": {"method": "r²SCAN", "program": "dft", "energy_above_hull_meV_per_atom": 0, "magnetic_order": "antiferromagnetic"}, "notes_on_the_results": {"notes": ["It isn't an altermagnet, since a translation takes one spin's atoms to the other's, which makes the two spins' bands the same at every k-point. Of the orders that were searched, the best altermagnet lies 65 meV per V higher. That compares the best order of each sort on the structure and k-points of the search's rougher runs, and so leaves out what each gains by relaxing.", "The remaining notes are on the crystal's structure and ground state.", "In its magnetic order, a distortion shifts atoms by up to 0.02 Å, which is averaged out in the structure that is given."]}}